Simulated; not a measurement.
{"formula": "Ni2TiSn", "space_group": "Fm-3m", "property": "relaxed structure and ground state", "method": {"name": "LDA", "program": "dft", "in_general": "The crystal is relaxed with density functional theory in a plane-wave PAW code, using LDA, the local density approximation, with spin. DFT starts from a learned potential's guess (PET-MAD or PET-OMat) where that lies near the starting structure, and from the starting structure too where the guess goes far. A few collinear magnetic orders are tried wherever a moment survives, and the relaxation keeps the starting symmetry unless such an order lowers it. All this is at 0 K, for perfectly ordered crystals, without zero-point energy, spin–orbit coupling, a Hubbard U or long-range dispersion forces.", "caveats": ["Its PAW files were made for PBE, and in tests two programs' LDA formation energies typically differed by 0.01 eV per atom, and by 0.02 in oxides."]}, "values": {"volume_Å3_per_atom": 13.34, "density_g_per_cm3": 8.83, "formation_energy_eV_per_atom": -0.492, "band_gap_eV": 0.0, "magnetic_order": "none"}, "structure": {"cell": {"a": 5.977}, "sites": [["Ni", "8c", 0.25, 0.25, 0.25], ["Ti", "4a", 0, 0, 0], ["Sn", "4b", 0.5, 0.5, 0.5]], "relaxed_in": "LDA", "starting_structure": "a measured one from the Crystallography Open Database", "before_relaxation": {"space_group": "Fm-3m", "cell": {"a": 6.089}, "sites": [["Ni", "8c", 0.25, 0.25, 0.25], ["Ti", "4a", 0, 0, 0], ["Sn", "4b", 0.5, 0.5, 0.5]]}}, "measured": ["Measured at an unlisted temperature: a = 6.089 Å (Jeitschko, Metallurgical Transactions 1, 3159, 1970; COD 1538588). The relaxed volume is 5.4% smaller."], "notes_on_the_results": {"notes": ["Relaxed Ni₂TiSn: space group Fm-3m, 4 atoms in the primitive cell, 13.34 Å³ per atom, 8.83 g/cm³", "Neighbours: Ni has 4 Sn at 2.59 Å, 4 Ti at 2.59 Å and 6 Ni at 2.99 Å. Ti has 8 Ni at 2.59 Å and 6 Sn at 2.99 Å. Sn has 8 Ni at 2.59 Å and 6 Ti at 2.99 Å.", "Formation energy: −0.492 eV per atom, from ferromagnetic fcc Ni (space group Fm-3m), ω-Ti (space group P6/mmm; LDA puts this form 24 meV per atom lower than hcp Ti) and white Sn (space group I4_1/amd; LDA puts this form 18 meV per atom lower than grey Sn).", "Magnetism: no moments. No lower state came from starting with parallel or opposed spins.", "Band gap (LDA): none, so it is a metal. The density of states at the Fermi level, averaged over about 0.1 eV, is 0.59 per eV per atom."]}, "run_times": {"this_calculation": ["LDA single point, 8 runs: from 3 s (4 atoms, 9×9×9 k-mesh, spin-polarised, light settings) to 10 s (8 atoms, 432 k-points, spin-polarised, light settings) on 4 vCPUs, summing to 42 s.", "LDA relaxation, 2 runs (4 atoms): 5 s (9×9×9 k-mesh, 5 steps) and 7 s (16×16×16 k-mesh, 2 steps) on 4 vCPUs (Intel Xeon).", "LDA single point with band energies (4 atoms, 9×9×9 k-mesh, bands at 145 k-points): 5 s on 4 vCPUs (AMD EPYC).", "Together these used 3.9 vCPU-minutes."]}}